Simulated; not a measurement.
{"film": "amorphous InGaZnO₄", "defect": "an oxygen vacancy", "method": "Plane-wave PAW DFT in VASP 6.6.1, with the potentials In_d, Ga_d_GW, Zn, O and H, at 450 eV, in a periodic amorphous cell of about 72 metal atoms, made self-consistent at the one k-point (¼, ¼, ¼). Each run begins with a rough one in PBEsol, which in a charged cell gives a BRMIX warning, as it starts from neutral atoms. Every run is a single point at a structure that r²SCAN relaxed in our DFT code, in a cell that a learned potential had quenched. A defect's structure is a minimum from a search about one site. It needn't be the lowest there, nor its charge the stable one. The cell has one defect for about 100 O, and a uniform background cancels any charge. Its O are matched to the perfect film's by the least movement, which also names any vacant site, and a distance from the defect is from the nearest of that site and its H. The O K edge is the absorption of X-rays by one O's 1s electron, in the dipole approximation, as the mean of three polarisations. The cell is made self-consistent, without spin, with a whole 1s electron or half of one taken from that O and from the cell, in the meta-GGA r²SCAN or LAK. With that density held, the empty levels are found at four special k-points. A line's energy is its level, plus the cost in total energy of the whole hole in the same functional, plus one constant for each method, which puts crystalline ZnO's highest peak at 537.6 eV, the median of seven published spectra, which span 1.1 eV. Lines are Gaussians, 1 eV wide at half height, and there are no vibrations or excitations of a second electron. Everything is for 528 to 548 eV. The edge is where the cross-section first reaches 0.25 Mb, the mean energy is weighted by it, and a peak is a maximum that stands out by 3% of the highest. An initial-state shift is the depth of r²SCAN's 1s level with no hole, less the mean in the perfect cell. For that, the levels of the half of the atoms that lie furthest from the defect are aligned with the perfect cell's. The O is the hydroxyl's, or at a vacancy the one within 4 Å whose level the vacancy changes most, up or down. It's compared with the O at the same site of the perfect film. A film's spectrum would be the mean over all its O. In, Ga and Zn count as bonded to O within 2.65, 2.35 and 2.5 Å, and to H within 2.45, 2.2 and 2.25, and H to O within 1.3.", "film's_making": "The film is modelled by 8 cubic, periodic and stoichiometric cells of 168 atoms, with no surface and no hydrogen of their own. A learned potential cooled each from a melt, at 10 K/ps from 1,900 to 700 K, at no pressure. r²SCAN relaxed the cells to zero pressure, though a cube keeps a shear stress of about 1 GPa, and aged them: it put a vacancy (neutral, and +2) or a proton at each O, or a hydride beside each metal atom, relaxed, undid that and relaxed again, and kept any form that was over 0.04 eV lower with no O–O or metal–metal bond. A wider search can still find lower ones. A sputtered or ALD film isn't made so, and its structure may differ.", "known_errors": "At three sites in r²SCAN with a whole hole, a 3×3×3 mesh in place of the four k-points changed the cross-section by 1% on average, and moved the edge and peaks by at most 0.1 eV, though a faint peak can come or go. No larger cell was tried, and no second code has repeated a spectrum.", "lab_check": "Six measured peaks of crystalline β-Ga₂O₃, In₂O₃ and Mg(OH)₂ were compared with our nearest ones. On the scale that we had fixed beforehand, from the highest peaks of ZnO and MgO, r²SCAN's with a whole hole were 1.0 eV off on average, or 30% of the peaks' spacing, which misses our bar of 15%. That matched different peaks of MgO, so after seeing the spectra we set the scale here on ZnO alone. On it the miss is 0.5 eV (15%) with a whole hole in either functional, which is no fresh test. Half a hole does as well on the oxides, but gives no separate first peak in the hydroxide. The heights weren't checked, and we found no measured spectrum of a film like these or of a defect.", "series": "O K edges: oxygen vacancies in amorphous InGaZnO₄", "cell": {"name": "cell 3, site 109", "atoms_with_no_defect": "In24 Ga24 Zn24 O96", "side_Å": 12.92, "film's_density_g/cm³": 5.84}, "charge": "0", "metals_about_the_vacant_site_in_the_perfect_film": "InZn3", "atoms_within_4_Å_of_the_defect_or_described_below,_by_their_numbers_in_this_cell,_xyz_in_Å": "the vacant site: 0.00 0.00 0.00; Zn 69: -1.07 -0.57 -1.13; Zn 70: 1.63 0.67 0.70; In 21: -0.64 1.90 -0.12; O 81: -1.84 -1.18 0.91; Zn 50: -0.82 -0.27 2.32; O 151: 1.00 0.21 2.57; O 143: -2.23 0.96 -1.61; O 145: 1.04 2.62 1.09; O 124: -2.07 1.40 1.71; O 88: 2.77 -0.99 0.78; O 137: 2.84 0.90 -1.11; O 76: -0.32 -0.30 -3.26; O 97: -1.56 -2.46 -1.59; O 73: 0.54 -3.27 -0.15; O 156: 0.40 2.47 -2.28; Ga 37: 2.02 -2.71 0.73; In 16: -1.44 -3.18 0.46; Ga 39: 2.02 1.74 -2.55; Zn 63: -3.45 -0.19 1.49; O 159: 2.17 -2.23 -2.30; Zn 65: 0.17 -3.21 -2.23", "about_this_form": ["In r²SCAN this form's highest filled level lies over the conduction edge or within 0.3 eV of it, so in a larger cell the band may take its electrons."], "O": "atom 81", "is": "the most changed O within 4 Å", "neighbours_(and_how_many_O_each_metal_has)": "Zn at 1.97 Å (4 O), Zn at 1.98 Å (4 O), In at 2.09 Å (5 O), Zn at 2.27 Å (4 O)", "from_the_defect_Å": 2.37, "in_the_perfect_film": "Zn at 1.90 Å (4 O), Zn at 1.93 Å (5 O), In at 2.05 Å (5 O)", "moved_from_there_Å": 0.59, "initial-state_shift_in_r²SCAN_eV": -0.01, "of_which_the_change_from_the_perfect_film_eV": 0.67, "absorption_in_the_perfect_film": {"cross-section_in_Mb_at_every_0.5_eV_from_528_eV": {"r²SCAN, whole hole": "0.00 0.00 0.00 0.00 0.01 0.04 0.10 0.21 0.40 0.61 0.77 0.83 0.83 0.87 0.85 0.72 0.71 0.80 0.79 0.68 0.58 0.53 0.52 0.52 0.49 0.44 0.40 0.41 0.46 0.49 0.45 0.39 0.36 0.37 0.40 0.42 0.44 0.48 0.47 0.43 0.42", "r²SCAN, half a hole": "0.00 0.00 0.00 0.01 0.03 0.07 0.14 0.26 0.41 0.58 0.69 0.73 0.83 0.96 0.88 0.82 0.89 0.96 0.93 0.87 0.79 0.70 0.65 0.62 0.57 0.50 0.47 0.54 0.60 0.57 0.50 0.45 0.43 0.45 0.46 0.49 0.54 0.54 0.50 0.47 0.47", "LAK, whole hole": "0.00 0.00 0.00 0.00 0.01 0.04 0.10 0.23 0.42 0.65 0.80 0.83 0.81 0.85 0.80 0.68 0.70 0.79 0.75 0.63 0.53 0.49 0.49 0.50 0.48 0.43 0.38 0.39 0.45 0.48 0.43 0.37 0.34 0.36 0.39 0.42 0.45 0.48 0.46 0.43 0.42"}, "peaks_in_eV_(and_Mb)": {"r²SCAN, whole hole": "534.7 (0.88), 536.7 (0.81), 542.4 (0.49), 546.6 (0.48)", "r²SCAN, half a hole": "534.5 (0.96), 536.6 (0.96), 542.0 (0.61), 546.2 (0.55)", "LAK, whole hole": "534.6 (0.85), 536.6 (0.80), 542.4 (0.48), 546.5 (0.48)"}, "edge_eV": {"r²SCAN, whole hole": 531.62, "r²SCAN, half a hole": 531.48, "LAK, whole hole": 531.57}, "mean_energy_eV": {"r²SCAN, whole hole": 538.72, "r²SCAN, half a hole": 538.88, "LAK, whole hole": 538.68}}, "absorption_with_the_defect": {"cross-section_in_Mb_at_every_0.5_eV_from_528_eV": {"r²SCAN, whole hole": "0.00 0.00 0.00 0.00 0.01 0.06 0.14 0.22 0.36 0.55 0.76 0.91 0.90 0.85 0.81 0.76 0.80 0.89 0.91 0.78 0.69 0.69 0.70 0.61 0.49 0.38 0.31 0.30 0.34 0.37 0.36 0.33 0.29 0.26 0.27 0.29 0.32 0.35 0.36 0.38 0.42", "r²SCAN, half a hole": "0.00 0.00 0.00 0.02 0.07 0.12 0.17 0.28 0.40 0.57 0.77 0.85 0.82 0.91 0.90 0.85 0.95 1.08 1.03 0.94 0.93 0.98 0.92 0.78 0.61 0.47 0.39 0.43 0.47 0.46 0.42 0.36 0.31 0.31 0.32 0.34 0.37 0.39 0.41 0.44 0.46", "LAK, whole hole": "0.00 0.00 0.00 0.00 0.02 0.08 0.15 0.24 0.39 0.57 0.78 0.92 0.89 0.82 0.77 0.72 0.77 0.87 0.86 0.72 0.66 0.67 0.67 0.57 0.45 0.36 0.30 0.29 0.34 0.36 0.34 0.32 0.28 0.26 0.26 0.28 0.32 0.34 0.36 0.38 0.42"}, "peaks_in_eV_(and_Mb)": {"r²SCAN, whole hole": "533.7 (0.92), 536.8 (0.92), 542.5 (0.37)", "r²SCAN, half a hole": "533.4 (0.85), 534.7 (0.93), 536.6 (1.08), 538.5 (0.98), 542.0 (0.47)", "LAK, whole hole": "533.6 (0.93), 536.7 (0.89), 542.4 (0.36)"}, "edge_eV": {"r²SCAN, whole hole": 531.63, "r²SCAN, half a hole": 531.38, "LAK, whole hole": 531.56}, "mean_energy_eV": {"r²SCAN, whole hole": 538.2, "r²SCAN, half a hole": 538.32, "LAK, whole hole": 538.14}}, "change_from_the_perfect_film_eV": {"edge": {"r²SCAN, whole hole": 0.01, "r²SCAN, half a hole": -0.1, "LAK, whole hole": -0.01}, "mean energy": {"r²SCAN, whole hole": -0.52, "r²SCAN, half a hole": -0.57, "LAK, whole hole": -0.54}}, "run_times": ["r²SCAN ground state, with core levels and field gradients, in VASP, 2 runs (167 to 168 atoms): 440 to 849 s each on 16 vCPUs (AMD EPYC).", "r²SCAN single point with a core hole, and its absorption at that density, in VASP, 2 runs (167 to 168 atoms): 1,561 to 2,263 s each on 16 vCPUs (Intel Xeon).", "r²SCAN single point with half a core hole, and its absorption at that density, in VASP, 2 runs (167 to 168 atoms): 1,938 to 2,067 s each on 16 vCPUs (Intel Xeon).", "LAK single point with a core hole, and its absorption at that density, in VASP, 2 runs (167 to 168 atoms): 2,246 to 2,372 s each on 16 vCPUs (AMD EPYC).", "LAK ground state, with core levels and field gradients, in VASP, 2 runs (167 to 168 atoms): 636 to 768 s each on 16 vCPUs (AMD EPYC, Intel Xeon)."]}